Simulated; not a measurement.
{"formula": "Ta2Ni3S8", "space_group": "Pbam", "property": "point defect", "of": {"defect": "Mo on Ta's site"}, "method": {"name": "r²SCAN supercell at one k-point, searched from several starting structures in PBEsol, corrected for its size, and set against HSE06's band edges", "program": "VASP 6.6.1, with our DFT code for the band edges and the permittivity, and pydefect 0.10.1 for the correction"}, "notes": ["Charges from +1 to −1 were calculated, in a supercell of 78 atoms whose images lie 10.0 Å apart. There, at one mean-value k-point, away from Γ, VASP relaxed ten defect structures with PBEsol, and then, with r²SCAN, the best at each charge that the defect held. A relaxation stops, often at its first step in the second functional, once it is predicted to gain under 4 meV more in the first or 8 meV in the second, and that gain is counted. One that runs out of steps may have up to 50 meV left. The size correction (after Kumagai and Oba) uses a static permittivity of 12.1 to 17.7 by axis."], "caution": "Some of these results are doubtful; see the notes after them.", "values": {"host_band_gap_eV": 1.09, "stable_charges": [1, 0], "further_charges_may_be_stable": true, "transition_levels": [{"charges": "+1/0", "above_valence_band_eV": 0.88, "below_conduction_band_eV": 0.21}], "formation_energy_with_fermi_level_at_valence_band_top_eV": {"+1": -0.23, "0": 0.65, "-1": 1.89}, "formation_energy_with_fermi_level_in_mid_gap_eV": 0.32, "growth_for_these_energies": {"favours_the_defect": "most", "chemical_potentials_from_elements_at_0_K_eV": {"Mo": -2.46, "Ta": -3.5}, "in_equilibrium_with": ["solid Ni₃S₄ from the Materials Project", "solid MoS₂ from the Materials Project"]}, "unpaired_electrons": {"+1": 0, "0": 1}, "capture_of_a_carrier": {"charge_before": 0, "captures": "hole", "zero_phonon_line_eV": 0.88, "relaxation_energy_eV": 0.05, "mean_phonon_energy_meV": null, "huang_rhys_factor": null, "classical_barrier_to_nonradiative_capture_eV": null, "emission_peak_if_radiative_eV": 0.84, "emission_width_at_300_K_eV": 0.11}}, "structure": {"cell": {"a": 10.36, "b": 14.264, "c": 3.327}, "sites": [["Ni", "2a", 0, 0, 0], ["Ni", "4g", 0.1484, 0.2681, 0], ["Ta", "4h", 0.1888, 0.8742, 0.5], ["S", "4g", 0.015, 0.8455, 0], ["S", "4g", 0.2122, -0.0002, 0], ["S", "4h", 0.0788, 0.3604, 0.5], ["S", "4h", 0.2321, 0.7086, 0.5]], "relaxed_in": "r²SCAN", "starting_structure": "a measured one from the Crystallography Open Database"}, "ground_state": {"method": "r²SCAN", "program": "our DFT code", "energy_above_hull_meV_per_atom": 0, "magnetic_order": "none"}, "notes_on_the_results": {"notes": ["Aligned by the mean electrostatic potential, HSE06's valence-band top lies 0.41 eV below r²SCAN's, and its conduction-band bottom 0.04 eV below r²SCAN's, whose gap is 0.72 eV with the supercell's settings. These values leave out spin–orbit coupling, which hardly changes the ground state's gap. Unless it is said below, a deep level stays put while those edges move, so its depth changes by that edge's shift.", "No negative state was found to be stable in the gap (though the crossing (0/−1) lies only 0.15 eV inside the conduction band).", "At a charge of +1, it has 6 S at 2.36 to 2.43 Å and 2 Ni at 2.80 Å, where Ta had 6 S at 2.41 to 2.49 Å and 2 Ni at 2.81 Å. At a charge of 0, with one unpaired electron and 54% of the atoms' spin on one Mo, it has 6 S at 2.38 to 2.44 Å and 2 Ni at 2.85 Å, where Ta had 6 S at 2.41 to 2.49 Å and 2 Ni at 2.81 Å.", "At a charge of 0 the defect can capture a hole from the valence-band top, which frees 0.88 eV. The atoms then move, by 0.9 amu^½ Å in mass-weighted distance, and give 0.05 eV to phonons, so the emission peaks at 0.84 eV. They relax too little within the cell for the phonons' energy to be told from noise, but by a classical estimate the band is 0.11 eV wide at half its height at 300 K. As it came, that energy is 29 meV, for a Huang–Rhys factor of 1.5, which is only for information. The two states' parabolas cross 3.9 eV up, which is the classical barrier to capture without light. Any error in HSE06's gap passes into these energies. This isn't the light of a transition within Mo's own d or f shells, which wasn't calculated. With so little relaxation the barrier can't be told from noise either. In our tests in GaN, this method's emission peaks were 0.15 to 0.9 eV too low.", "Where Mo has a partly filled d or f shell, its levels are less sure, since r²SCAN misplaces such a shell. At a charge of −1 the extra electrons spread widely from each of the search's usual starting structures that settled in PBEsol, whose conduction band lies too low. So four distorted starting structures were relaxed again at a k-point where that band lies 0.37 eV higher. None gave a settled structure with those electrons localised in the gap. A DX centre isn't ruled out.", "With the Fermi level less than 0.23 eV above the valence-band top its energy is below zero, so it would form until it had pushed the Fermi level back.", "At a charge of −1, where it isn't stable, the last carriers may be the band's own, which only so small a cell holds near the defect. Only the nearest neighbours are listed, so longer bonds may be left out.", "The remaining notes are on the crystal's structure and ground state.", "At its size, the gap in r²SCAN is typically 20 to 40% too narrow, by our tests, and can be under half the real one."], "on_the_method": {"known_error": "Twenty donors' levels were 0.15 eV from measured ones on average, but the seven deeper than 0.1 eV were 0.4 off and the worst 1.4; formation energies were 0.5 eV off for Schottky and Frenkel pairs, nearly all in halides, and a like calculation of neutral oxygen vacancies was 0.8 eV off."}}, "run_times": {"this_property": ["Our DFT code, HSE06 single point with band energies (26 atoms, 32 k-points, bands at 6 k-points): 5.5 min on 32 vCPUs (AMD EPYC).", "Our DFT code, HSE06 single point (26 atoms, 32 k-points): 3.2 min on 32 vCPUs (AMD EPYC).", "Our DFT code, r²SCAN single point with band energies (26 atoms, 40 k-points, bands at 4 k-points): 34 s on 4 vCPUs (AMD EPYC).", "Our DFT code, r²SCAN DFPT Γ-point phonons, permittivity and Born charges with their ground state (26 atoms, 60 k-points, 144-point k-mesh for the density and further k-points of its own for the field's response): 17 s on one H100 GPU.", "pydefect, finite-size charge corrections, 14 runs: 2 to 4 s each on 4 vCPUs (AMD EPYC), summing to 40 s.", "Its runs, timed or not, include those on the perfect crystal, and any on an element, but not those behind its hull of competing phases."]}}